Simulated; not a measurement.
{"formula": "Sr2ScBi2", "space_group": "Ibam", "property": "Bader charges", "method": {"name": "r²SCAN+rVV10, with Bader's analysis of the density", "program": "our DFT code", "known_error": "In our tests on over 100 crystals, our DFT code's and VASP's mean charges of an element differed by 0.01 e in the median, and by about 0.3 e at most, in perchlorates, where our DFT code's match a calculation with all the electrons."}, "notes": ["A Bader charge is not an oxidation state: in a salt it's usually smaller, and in an alloy it also counts how the atoms share the space.", "Our own script averages the atoms' charges, and gives any maximum of the density on a bond between two like atoms of a non-metal or metalloid to those atoms.", "The values leave out spin–orbit coupling.", "The remaining notes are on the crystal's structure and ground state.", "Without spin–orbit coupling, the gap in r²SCAN+rVV10 of a compound of Pb, Bi or Po can be far wider than the real one, as it is in PbTe and Bi₂Te₃.", "r²SCAN+rVV10 can choose the wrong magnetic order, or give one to a crystal that really has none."], "values": {"mean_charges_e": {"Sr": 1.38, "Sc": 1.21, "Bi": -1.98}, "mean_basin_volumes_Å3": {"Sr": 23.2, "Sc": 15.6, "Bi": 59.6}}, "structure": {"cell": {"a": 7.643, "b": 13.95, "c": 6.801}, "sites": [["Sr", "8j", 0.1767, 0.3546, 0], ["Sc", "4a", 0, 0, 0.25], ["Bi", "8j", 0.2351, 0.1151, 0]], "relaxed_in": "r²SCAN+rVV10", "starting_structure": "a calculated one from the Alexandria database"}, "ground_state": {"method": "r²SCAN+rVV10", "program": "our DFT code", "energy_above_hull_meV_per_atom": 62, "magnetic_order": "antiferromagnetic"}, "run_times": {"this_property": ["Our DFT code, r²SCAN+rVV10 single point with Bader charges (20 atoms, 60 k-points, spin-polarised): 44 s on 16 vCPUs (AMD EPYC)."]}}